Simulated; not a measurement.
{"formula": "Ag2ZrF8", "space_group": "P-3m1", "property": "electric field gradients and quadrupole couplings", "method": {"name": "r²SCAN", "program": "dft", "known_error": "In our tests on 74 crystals, none a known magnet or with a U, 83 quadrupole couplings lay typically 10% from the measured ones, but small ones can be far off, and in four salts with nearly degenerate d orbitals Fe's Mössbauer splittings were mostly 1.6 to 3 times too large."}, "notes": ["The gradients are for atoms at rest. Vzz is the tensor's principal value of largest size. A coupling is the size of eQVzz/h, for the isotope's tabulated quadrupole moment Q (Stone, IAEA, INDC(NDS)-0833, 2021). A site's number counts its element's sites in the structure's order.", "The gradients are those of the magnetic state, whose order, uneven filling of the orbitals or slight distortion can give a site a gradient or an asymmetry that the structure's symmetry forbids. Where it makes a site's atoms differ, the largest is given. An NQR line leaves out the hyperfine field of that order, which would split it.", "The remaining notes are on the crystal's structure and ground state.", "r²SCAN can choose the wrong magnetic order, or give one to a crystal that really has none."], "caution": "The crystal's structure or ground state is in some doubt; see the notes after the results.", "values": {"sites": {"Ag": {"Vzz_1e21_V_per_m2": 25.0, "asymmetry": 0.0}, "Zr": {"Vzz_1e21_V_per_m2": 10.1, "asymmetry": 0.0, "Vzz_axis": "along c", "isotope": "91Zr", "quadrupole_coupling_size_MHz": 43.2, "highest_NQR_line_MHz": 13.0}, "F1": {"Vzz_1e21_V_per_m2": 25.1, "asymmetry": 0.0}, "F2": {"Vzz_1e21_V_per_m2": 8.63, "asymmetry": 0.08}}}, "structure": {"cell": {"a": 6.789, "c": 4.148}, "sites": [["Ag", "2d", "1/3", "2/3", 0.2633], ["Zr", "1a", 0, 0, 0], ["F", "2d", "1/3", "2/3", 0.7632], ["F", "6i", 0.1456, 0.8544, 0.2547]], "relaxed_in": "r²SCAN", "starting_structure": "a calculated one from the Alexandria database"}, "ground_state": {"method": "r²SCAN", "program": "dft", "energy_above_hull_meV_per_atom": 124, "magnetic_order": "antiferromagnetic"}, "notes_on_the_results": {"notes": ["The remaining notes are on the crystal's structure and ground state.", "Without a U, the gap in r²SCAN of a compound with moments on an open d shell can be several times too narrow."]}, "run_times": {"this_property": ["r²SCAN single point with electric field gradients (22 atoms, 144 k-points, spin-polarised): 19 s on 16 vCPUs (AMD EPYC)."]}}